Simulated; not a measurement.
{"formula": "LiCrHfSe4", "space_group": "P2/m", "property": "altermagnetism and spin splitting", "method": {"name": "r²SCAN", "program": "dft", "known_error": "Its classing of a given order agreed with a second analysis for all 137 antiferromagnets in our tests, so it is as sure as the calculated order and structure."}, "notes": ["The values leave out spin–orbit coupling.", "The remaining notes are on the crystal's structure and ground state.", "With spin–orbit coupling a gap in r²SCAN is usually too narrow, so it needn't be nearer the real one than the gap without.", "r²SCAN can choose the wrong magnetic order, or give one to a crystal that really has none."], "caution": "The crystal's structure or ground state is in some doubt; see the notes after the results.", "values": {"is_altermagnet": false, "largest_spin_moment_within_a_sphere_μB": 2.93}, "structure": {"cell": {"a": 6.419, "b": 3.734, "c": 6.477, "beta": 89.95}, "sites": [["Li", "1a", 0, 0, 0], ["Cr", "1c", 0, 0, 0.5], ["Hf", "1h", 0.5, 0.5, 0.5], ["Se", "2m", 0.3262, 0, 0.2649], ["Se", "2n", 0.1551, 0.5, 0.7277]], "relaxed_in": "r²SCAN", "starting_structure": "a calculated one, made by putting other elements into a structure from the Materials Project or the Crystallography Open Database and relaxing it with the learned potential PET-OMat"}, "ground_state": {"method": "r²SCAN", "program": "dft", "energy_above_hull_meV_per_atom": 5, "magnetic_order": "antiferromagnetic"}, "notes_on_the_results": {"notes": ["In the calculated order, spins are parallel out to 3.73 Å, and opposed in all of the Cr–Cr pairs at 6.42 Å and in all at 6.48 Å. The real crystal's pattern can be another.", "It isn't an altermagnet, since a translation takes one spin's atoms to the other's, which makes the two spins' bands the same at every k-point. None of the orders that were searched is one.", "The remaining notes are on the crystal's structure and ground state.", "Without a U, the gap in r²SCAN of a compound with moments on an open d shell can be several times too narrow."]}}